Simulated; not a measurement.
{"formula": "YMnIn5", "space_group": "P4/mmm", "property": "altermagnetism and spin splitting", "method": {"name": "r²SCAN", "program": "dft", "known_error": "Its classing of a given order agreed with a second analysis for all 137 antiferromagnets in our tests, so it is as sure as the calculated order and structure."}, "notes": ["In the calculated order, spins are opposed in all of the Mn–Mn pairs at 4.70 Å and in none at 6.64 Å. The real crystal's pattern can be another.", "The remaining notes are on the crystal's structure and ground state.", "r²SCAN can give a metal moments that are too large, or that the real one lacks, and can choose the wrong order."], "values": {"is_altermagnet": false, "largest_spin_moment_within_a_sphere_μB": 3.65}, "structure": {"cell": {"a": 4.696, "c": 7.52}, "sites": [["Y", "1a", 0, 0, 0], ["Mn", "1b", 0, 0, 0.5], ["In", "1c", 0.5, 0.5, 0], ["In", "4i", 0, 0.5, 0.299]], "relaxed_in": "r²SCAN", "starting_structure": "a calculated one from the Alexandria database"}, "ground_state": {"method": "r²SCAN", "program": "dft", "energy_above_hull_meV_per_atom": 0, "magnetic_order": "antiferromagnetic"}, "notes_on_the_results": {"notes": ["It isn't an altermagnet, since a translation takes one spin's atoms to the other's, which makes the two spins' bands the same at every k-point. None of the orders that were searched is one."]}}